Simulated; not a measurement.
{"formula": "K2PdS2", "space_group": "Immm", "property": "Seebeck coefficient against doping and temperature", "of": {"carriers": "holes"}, "method": {"name": "Boltzmann equation at a constant relaxation time, on HSE06's bands with spin–orbit coupling", "program": "The DFT code and BoltzTraP2 26.3.1", "known_error": "In our only tests with gaps over 1 eV in r²SCAN, on three oxides and TiCoSb, whose gaps reach 2.2 eV, it fell short of all 14 measured coefficients, typically by a third. Our tests had bands that were fitted to HSE06's levels at fewer k-points."}, "notes": ["Each mass is that of one parabolic band with as many holes and the same conductivity or Seebeck coefficient.", "While one sign of carrier conducts, the coefficient depends on how the relaxation time changes with energy, and not on its length. The second set of values has scattering in proportion to the density of states, which in doped crystals missed measurements by more, nearly always falling short, and sometimes had the wrong sign.", "Doping only moves the Fermi level in the static crystal's bands, which is crude at 10²¹ per cm³. Phonon drag and polarons are left out, and whether the crystal can be so doped or so heated isn't calculated.", "The remaining notes are on the crystal's structure and ground state.", "The gap in r²SCAN is typically 20 to 30% too narrow, by our tests."], "caution": "Some of these results are doubtful; see the notes after them.", "structure": {"cell": {"a": 3.614, "b": 7.143, "c": 9.363}, "sites": [["K", "4i", 0, 0, 0.3085], ["Pd", "2b", 0, 0.5, 0.5], ["S", "4g", 0, 0.2172, 0]], "relaxed_in": "r²SCAN", "starting_structure": "a calculated one from the Materials Project"}, "values": {"net_doping_per_cm3": [1e+18, 1e+19, 1e+20, 1e+21], "seebeck_coefficient_microvolt_per_K": {"300 K": [714, 516, 319, 135], "600 K": [790, 592, 394, 201], "900 K": [831, 632, 434, 238]}, "seebeck_coefficient_with_scattering_by_density_of_states_microvolt_per_K": {"300 K": [679, 481, 285, 114], "600 K": [765, 567, 369, 180], "900 K": [813, 614, 416, 223]}, "seebeck_coefficient_by_axis_microvolt_per_K": {"a": {"300 K": [711, 513, 316, 131], "600 K": [784, 586, 388, 194], "900 K": [824, 626, 428, 231]}, "b": {"300 K": [740, 542, 345, 166], "600 K": [833, 635, 437, 242], "900 K": [867, 668, 470, 271]}, "c": {"300 K": [708, 510, 313, 126], "600 K": [774, 576, 378, 182], "900 K": [808, 609, 411, 213]}}, "conductivity_over_relaxation_time_1e18_per_ohm_m_s": {"300 K": [0.018, 0.18, 1.8, 16], "600 K": [0.016, 0.16, 1.6, 15], "900 K": [0.014, 0.14, 1.4, 14]}, "conductivity_over_relaxation_time_by_axis_1e18_per_ohm_m_s": {"a": {"300 K": [0.047, 0.47, 4.7, 42], "600 K": [0.039, 0.39, 3.9, 37], "900 K": [0.035, 0.35, 3.5, 34]}, "b": {"300 K": [0.0054, 0.054, 0.54, 5.6], "600 K": [0.0063, 0.063, 0.63, 6.7], "900 K": [0.007, 0.07, 0.7, 7.2]}, "c": {"300 K": [0.0015, 0.015, 0.15, 1.3], "600 K": [0.0012, 0.012, 0.12, 1.1], "900 K": [0.00098, 0.0098, 0.098, 0.92]}}, "fermi_level_below_the_valence_band_top_eV": {"300 K": [-0.16, -0.1, -0.03, 0.04], "600 K": [-0.36, -0.24, -0.12, 0.01], "900 K": [-0.59, -0.41, -0.23, -0.03]}, "conductivity_mass_in_electron_masses": {"300 K": [1.6, 1.6, 1.6, 1.7], "600 K": [1.8, 1.8, 1.8, 1.9], "900 K": [2.0, 2.0, 2.0, 2.0]}, "seebeck_mass_in_electron_masses": {"300 K": [5.5, 5.5, 5.5, 5.3], "600 K": [5.0, 5.0, 5.0, 4.8], "900 K": [4.5, 4.5, 4.5, 4.4]}, "highest_power_factor_over_relaxation_time_1e10_W_per_m_K2_s": {"300 K": 31, "600 K": 60, "900 K": 79}, "doping_at_that_power_factor_per_cm3": {"300 K": 7e+20, "600 K": 1e+21, "900 K": 1e+21}, "seebeck_coefficient_at_that_power_factor_microvolt_per_K": {"300 K": 160, "600 K": 201, "900 K": 238}, "gap_of_these_bands_eV": 2.23}, "ground_state": {"method": "r²SCAN", "program": "dft", "energy_above_hull_meV_per_atom": 0, "magnetic_order": "none"}, "notes_on_the_results": {"notes": ["HSE06's levels were calculated at every k-point. A rough fit to them, from r²SCAN's bands, served only to choose the first of those k-points.", "The bands have a gap of 2.23 eV, against a gap of 1.30 eV in r²SCAN with spin–orbit coupling.", "Within 0.3 eV of their top, the valence bands have maxima at the zone-boundary point k = (0.5, 0, 0.5) (one valley), at the zone-boundary point k = (0, 0, 1) (one valley, 0.03 eV lower) and at Γ (one valley, 0.12 eV lower). Here k is in the reciprocal axes of the conventional cell. Valleys with a barrier of under 15 meV between them count as one. Where two bands cross, the interpolation can make the crossing look like a valley.", "The sums count the calculated bands' states within 1.2 eV of the band edges, with BoltzTraP2's limit on the Fermi function's argument (fd._FD_XMAX) set to 60. For the second set, our script finds the mean squared velocity at each energy in bins of 0.005 meV, on up to eight randomly shifted k-meshes.", "BoltzTraP2 interpolated the bands from 577 k-points that symmetry leaves distinct, and misses further points near the edges by about 1 meV. As a check, the sums were repeated with those further points in the interpolation, with other random shifts. That changes the given tables of Seebeck coefficients and conductivities by 1% or less, with a coefficient's size taken as at least 86 μV/K and at most 500.", "The values without an axis are for grains of all orientations side by side. It can conduct under 5% as well along c as it does at best, so the coefficient there is of little use.", "The highest power factor is sought among the dopings of 10¹⁷ to 10²¹ per cm³ that give the coefficient the carriers' own sign, and leave the Fermi level within 0.5 eV of the gap. At 600 and 900 K it is still rising at one of those limits.", "The remaining notes are on the crystal's structure and ground state.", "Learned potentials relaxed some other structures of this formula and put them higher, and DFT didn't calculate them, so one may still be lower."]}, "run_times": {"this_property": ["r²SCAN+SOC single point with band energies, 4 runs (5 atoms, 80 k-points): from 8 s (bands at 65 k-points) to 14 s (bands at 264 k-points) on 16 vCPUs (AMD EPYC), summing to 45 s.", "r²SCAN+SOC single point with band energies, 3 runs (5 atoms, 80 k-points): from 11 s (bands at 20 k-points) to 12 s (bands at 42 k-points) on 4 vCPUs, summing to 34 s.", "Gaussian-process model of a hybrid's correction to the bands, 4 runs: 2 s each on 4 vCPUs (AMD EPYC), summing to 8 s.", "HSE06+SOC single point with band energies, 3 runs (5 atoms, 81 k-points, light settings): from 27 s to 37 s (both of those: bands at 18 k-points) on 16 vCPUs (AMD EPYC), summing to 93 s.", "HSE06+SOC single point with band energies, 4 runs (5 atoms, 81 k-points, light settings): from 58 s (bands at 20 k-points) to 8.4 min (bands at 208 k-points) on 16 vCPUs (Intel Xeon), summing to 24 min.", "BoltzTraP2, band interpolation and Boltzmann transport, 2 runs (5 atoms, 5 bands): 20 s (617 irreducible k-points) and 21 s (577 irreducible k-points) on 4 vCPUs (AMD EPYC).", "BoltzTraP2, band interpolation and search for valleys (5 atoms, 5 bands, 577 irreducible k-points): 13 s on 4 vCPUs (AMD EPYC).", "Together these used 7.0 vCPU-hours."]}}